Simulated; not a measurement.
{"formula": "Ag4Au3Ge", "space_group": "Immm", "property": "Mössbauer parameters", "of": {"nucleus": "197Au"}, "method": {"name": "r²SCAN", "program": "dft", "known_error": "Those of linear gold(I) were 11 to 38% too small, and those of square-planar gold(III) up to 1.9 mm/s off, most of all where the measured one is near zero."}, "notes": ["Spin–orbit coupling is left out, which can move the gradients at and beside Au. In our tests it moved some heavy elements' by next to nothing, and Bi's in Bi₂Se₃ by over half."], "caution": "Some of these results are doubtful; see the notes after them.", "values": {"sites": {"Au1": {"isomer_shift_mm_per_s": null, "quadrupole_splitting_mm_per_s": 0.78, "Vzz_1e21_V_per_m2": 7.25, "asymmetry": 0.28, "Vzz_axis": "along a"}, "Au2": {"isomer_shift_mm_per_s": null, "quadrupole_splitting_mm_per_s": 0.75, "Vzz_1e21_V_per_m2": 7.03, "asymmetry": 0.08, "Vzz_axis": "along a"}}}, "structure": {"cell": {"a": 4.827, "b": 4.82, "c": 12.087}, "sites": [["Ag", "4i", 0, 0, 0.2491], ["Ag", "4j", 0.5, 0, 0.1236], ["Au", "2a", 0, 0, 0], ["Au", "4j", 0.5, 0, 0.3753], ["Ge", "2c", 0.5, 0.5, 0]], "relaxed_in": "r²SCAN", "starting_structure": "a calculated one from the Alexandria database"}, "ground_state": {"method": "r²SCAN", "program": "dft", "energy_above_hull_meV_per_atom": 115, "magnetic_order": "none"}, "notes_on_the_results": {"notes": ["The parameters are for atoms at rest. Velocities are for the γ ray of 77.3 keV. The splitting has the sign of eQVzz, for the ground level's tabulated quadrupole moment Q of +547 mb (Stone, IAEA, INDC(NDS)-0833, 2021). A site's number counts its element's sites in the structure's order.", "At Au1 the isomer shift comes out as +0.40 mm/s.", "At Au1, a coarser mesh of k-points changes the quadrupole splitting by 0.06 mm/s.", "At Au2 the isomer shift comes out as +1.18 mm/s.", "By Löwdin's projections in the DFT code, Au1's d orbitals hold 9.78 electrons, and dxy + dx²−y² − (dxz + dyz)/2 − dz² is −0.01, with z along the axis of Vzz; Au2's d orbitals hold 9.75 electrons, and dxy + dx²−y² − (dxz + dyz)/2 − dz² is +0.03, with z along the axis of Vzz. These counts move charge from anions to cations, so they compare only between sites with like neighbours, and to about 0.03 electron. A positive imbalance makes Vzz more positive, but uneven p orbitals, which aren't counted, often outweigh it.", "The isomer shift is against a source in Pt, from the density at the nucleus by a straight line that is fitted to the measured shifts of 12 sites. It misses those by nearly a fifth of their range, so the shift isn't given as a value."]}, "run_times": {"this_property": ["r²SCAN single point with electric field gradients (8 atoms, 3,087 k-points): 84 s on 4 vCPUs (Intel Xeon).", "r²SCAN single point with electric field gradients on a coarser k-mesh as a check (8 atoms, 1,600 k-points): 92 s on 4 vCPUs (Intel Xeon).", "r²SCAN single point (8 atoms, 600 k-points): 34 s on 4 vCPUs (AMD EPYC).", "Together these used 14 vCPU-minutes."]}}